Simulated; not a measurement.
{"formula": "V5Pd", "space_group": "Cmmm", "property": "Bader charges", "method": {"name": "r²SCAN, with Bader's analysis of the density", "program": "our DFT code", "known_error": "In our tests on over 100 crystals, our DFT code's and VASP's mean charges of an element differed by 0.01 e in the median, and by about 0.3 e at most, in perchlorates, where our DFT code's match a calculation with all the electrons."}, "notes": ["Sites are numbered by element in the order of the structure's list, and are given only where an element's atoms differ by 0.05 e or more.", "A Bader charge is not an oxidation state: in a salt it's usually smaller, and in an alloy it also counts how the atoms share the space.", "Our own script averages the atoms' charges, and gives any maximum of the density on a bond between two like atoms of a non-metal or metalloid to those atoms.", "Electrons between the atoms, as in an electride, count as an atom's unless the density has a maximum there."], "caution": "The crystal's structure or ground state is in some doubt; see the notes after the results.", "structure": {"cell": {"a": 4.349, "b": 12.336, "c": 3.035}, "sites": [["V", "2a", 0, 0, 0], ["V", "4i", 0, 0.3243, 0], ["V", "4j", 0, 0.166, 0.5], ["Pd", "2c", 0.5, 0, 0.5]], "relaxed_in": "r²SCAN", "starting_structure": "a calculated one from the Open Quantum Materials Database"}, "values": {"mean_charges_e": {"V": 0.29, "Pd": -1.46}, "charges_of_unlike_sites_e": {"V1": 0.56, "V2": 0.31, "V3": 0.14}, "mean_basin_volumes_Å3": {"V": 12.4, "Pd": 19.4}}, "ground_state": {"method": "r²SCAN", "program": "our DFT code", "energy_above_hull_meV_per_atom": 23, "magnetic_order": "antiferromagnetic"}, "notes_on_the_results": {"notes": ["The remaining notes are on the crystal's structure and ground state.", "The crystal lies 23 meV per atom above another structure of this formula, one built by analogy with a form of V₅Mn, in space group C2/m.", "Only some starts reach its moments, and DFT often gives such a metal moments that the real one lacks, so this one's may not be real."]}, "run_times": {"this_property": ["Our DFT code, r²SCAN single point with Bader charges (12 atoms, 512 k-points, spin-polarised): 48 s on 16 vCPUs (AMD EPYC)."]}}